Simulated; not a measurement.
{"series": "Ions by the loss of OMe from MMe3(OMe), in the gas", "what_changes": "the central atom, M", "about": "These values are gathered from the members' own records, and the series may have further members that aren't given here. A pair of members is compared in the methods that have both. The methods disagree on it if two put it in opposite orders, each by more than any stated margin, and it's otherwise too close to tell if one is within that margin. Signs are counted likewise. A percentage is null where the mean size is within the margin. Agreement between methods doesn't show that they're right.", "quantities": [{"quantity": "the threshold at 0 K of dissociative attachment, with the electron on what is lost, in eV", "methods_and_checks": ["A threshold is the least energy that an electron has to bring for the parts at rest, with no barrier or resonance calculated, and a negative one means that the step gives out energy. Single points in PySCF, in a triple-zeta basis with diffuse functions (quadruple zeta for CCSD(T)), on ωB97X-D3(BJ) structures, with a shared spin–orbit shift and, unless the value is vertical, zero-point energy. A member may never have been made. Each ion has the lowest form that any start reached. Other isomers weren't searched for, and may lie lower. Thresholds of attachment aren't checked against measurements."], "members": [{"member": "e⁻ + SiMe3(OMe) → SiMe3 + OCH3⁻", "ωB97M-V": 3.61, "PBE0-D3(BJ)": 3.36, "r²SCAN-D4": 3.31, "B2GP-PLYP-D3(BJ)": 3.53, "CCSD(T)": 3.57}, {"member": "e⁻ + GeMe3(OMe) → GeMe3 + OCH3⁻", "ωB97M-V": 2.51, "PBE0-D3(BJ)": 2.42, "r²SCAN-D4": 2.36, "B2GP-PLYP-D3(BJ)": 2.55, "CCSD(T)": 2.6}, {"member": "e⁻ + SnMe3(OMe) → SnMe3 + OCH3⁻", "ωB97M-V": 2.01, "PBE0-D3(BJ)": 1.93, "r²SCAN-D4": 1.87, "B2GP-PLYP-D3(BJ)": 2.03, "CCSD(T)": 2.08}], "agreement": {"margin": 0.05, "all methods": {"on_each_member's_sign": {"agree": 3, "disagree": 0}, "on_each_pair's_order": {"agree": 3, "disagree": 0}}, "PBE0-D3(BJ) against ωB97M-V": {"on_each_member's_sign": {"agree": 3, "disagree": 0}, "on_each_pair's_order": {"agree": 3, "disagree": 0}, "mean_difference": -0.14, "mean_absolute_difference_as_percent_of_the_mean_size": 5.2, "mean_absolute_difference_in_changes_between_members_as_percent_of_their_mean_size": 10.6}, "r²SCAN-D4 against ωB97M-V": {"on_each_member's_sign": {"agree": 3, "disagree": 0}, "on_each_pair's_order": {"agree": 3, "disagree": 0}, "mean_difference": -0.197, "mean_absolute_difference_as_percent_of_the_mean_size": 7.3, "mean_absolute_difference_in_changes_between_members_as_percent_of_their_mean_size": 10.0}, "B2GP-PLYP-D3(BJ) against ωB97M-V": {"on_each_member's_sign": {"agree": 3, "disagree": 0}, "on_each_pair's_order": {"agree": 3, "disagree": 0}, "mean_difference": -0.00667, "mean_absolute_difference_as_percent_of_the_mean_size": 1.7, "mean_absolute_difference_in_changes_between_members_as_percent_of_their_mean_size": 7.5}, "CCSD(T) against ωB97M-V": {"on_each_member's_sign": {"agree": 3, "disagree": 0}, "on_each_pair's_order": {"agree": 3, "disagree": 0}, "mean_difference": 0.04, "mean_absolute_difference_as_percent_of_the_mean_size": 2.5, "mean_absolute_difference_in_changes_between_members_as_percent_of_their_mean_size": 8.1}}}, {"quantity": "the threshold at 0 K of dissociative ionisation, in eV", "methods_and_checks": ["A threshold is the least energy that an electron has to bring for the parts at rest, with no barrier or resonance calculated, and a negative one means that the step gives out energy. Single points in PySCF, in a triple-zeta basis with diffuse functions (quadruple zeta for CCSD(T)), on ωB97X-D3(BJ) structures, with a shared spin–orbit shift and, unless the value is vertical, zero-point energy. A member may never have been made. Each ion has the lowest form that any start reached. Other isomers weren't searched for, and may lie lower. The check that follows covers only the members that are marked as within it. On 16 measured thresholds of dissociative ionisation (of halomethanes, three hydrides and three carbonyls), ωB97M-V is off by a mean of 0.25 eV (2.1%), which passes the limit of 3% that was set beforehand, as do its trends."], "members": [{"member": "e⁻ + SiMe3(OMe) → SiMe3⁺ + OCH3 + 2 e⁻", "ωB97M-V": 11.12, "PBE0-D3(BJ)": 10.97, "r²SCAN-D4": 10.99, "B2GP-PLYP-D3(BJ)": 11.19, "CCSD(T)": 11.36}, {"member": "e⁻ + GeMe3(OMe) → GeMe3⁺ + OCH3 + 2 e⁻", "ωB97M-V": 10.2, "PBE0-D3(BJ)": 10.06, "r²SCAN-D4": 10.11, "B2GP-PLYP-D3(BJ)": 10.31, "CCSD(T)": 10.46}, {"member": "e⁻ + SnMe3(OMe) → SnMe3⁺ + OCH3 + 2 e⁻", "ωB97M-V": 9.77, "PBE0-D3(BJ)": 9.6, "r²SCAN-D4": 9.66, "B2GP-PLYP-D3(BJ)": 9.82, "CCSD(T)": 9.99}], "agreement": {"margin": 0.05, "all methods": {"on_each_member's_sign": {"agree": 3, "disagree": 0}, "on_each_pair's_order": {"agree": 3, "disagree": 0}}, "PBE0-D3(BJ) against ωB97M-V": {"on_each_member's_sign": {"agree": 3, "disagree": 0}, "on_each_pair's_order": {"agree": 3, "disagree": 0}, "mean_difference": -0.153, "mean_absolute_difference_as_percent_of_the_mean_size": 1.5, "mean_absolute_difference_in_changes_between_members_as_percent_of_their_mean_size": 2.2}, "r²SCAN-D4 against ωB97M-V": {"on_each_member's_sign": {"agree": 3, "disagree": 0}, "on_each_pair's_order": {"agree": 3, "disagree": 0}, "mean_difference": -0.11, "mean_absolute_difference_as_percent_of_the_mean_size": 1.1, "mean_absolute_difference_in_changes_between_members_as_percent_of_their_mean_size": 3.0}, "B2GP-PLYP-D3(BJ) against ωB97M-V": {"on_each_member's_sign": {"agree": 3, "disagree": 0}, "on_each_pair's_order": {"agree": 3, "disagree": 0}, "mean_difference": 0.0767, "mean_absolute_difference_as_percent_of_the_mean_size": 0.7, "mean_absolute_difference_in_changes_between_members_as_percent_of_their_mean_size": 4.4}, "CCSD(T) against ωB97M-V": {"on_each_member's_sign": {"agree": 3, "disagree": 0}, "on_each_pair's_order": {"agree": 3, "disagree": 0}, "mean_difference": 0.24, "mean_absolute_difference_as_percent_of_the_mean_size": 2.3, "mean_absolute_difference_in_changes_between_members_as_percent_of_their_mean_size": 3.0}}}, {"quantity": "the threshold at 0 K of dissociative attachment, with the electron on what remains, in eV", "methods_and_checks": ["A threshold is the least energy that an electron has to bring for the parts at rest, with no barrier or resonance calculated, and a negative one means that the step gives out energy. Single points in PySCF, in a triple-zeta basis with diffuse functions (quadruple zeta for CCSD(T)), on ωB97X-D3(BJ) structures, with a shared spin–orbit shift and, unless the value is vertical, zero-point energy. A member may never have been made. Each ion has the lowest form that any start reached. Other isomers weren't searched for, and may lie lower. Thresholds of attachment aren't checked against measurements."], "members": [{"member": "e⁻ + SiMe3(OMe) → SiMe3⁻ + OCH3", "ωB97M-V": 4.15, "PBE0-D3(BJ)": 4.02, "r²SCAN-D4": 4.02, "B2GP-PLYP-D3(BJ)": 4.25, "CCSD(T)": 4.19}, {"member": "e⁻ + GeMe3(OMe) → GeMe3⁻ + OCH3", "ωB97M-V": 2.75, "PBE0-D3(BJ)": 2.69, "r²SCAN-D4": 2.62, "B2GP-PLYP-D3(BJ)": 2.89, "CCSD(T)": 2.88}, {"member": "e⁻ + SnMe3(OMe) → SnMe3⁻ + OCH3", "ωB97M-V": 1.91, "PBE0-D3(BJ)": 1.83, "r²SCAN-D4": 1.75, "B2GP-PLYP-D3(BJ)": 1.97, "CCSD(T)": 2.0}], "agreement": {"margin": 0.05, "all methods": {"on_each_member's_sign": {"agree": 3, "disagree": 0}, "on_each_pair's_order": {"agree": 3, "disagree": 0}}, "PBE0-D3(BJ) against ωB97M-V": {"on_each_member's_sign": {"agree": 3, "disagree": 0}, "on_each_pair's_order": {"agree": 3, "disagree": 0}, "mean_difference": -0.09, "mean_absolute_difference_as_percent_of_the_mean_size": 3.1, "mean_absolute_difference_in_changes_between_members_as_percent_of_their_mean_size": 3.1}, "r²SCAN-D4 against ωB97M-V": {"on_each_member's_sign": {"agree": 3, "disagree": 0}, "on_each_pair's_order": {"agree": 3, "disagree": 0}, "mean_difference": -0.14, "mean_absolute_difference_as_percent_of_the_mean_size": 4.8, "mean_absolute_difference_in_changes_between_members_as_percent_of_their_mean_size": 1.3}, "B2GP-PLYP-D3(BJ) against ωB97M-V": {"on_each_member's_sign": {"agree": 3, "disagree": 0}, "on_each_pair's_order": {"agree": 3, "disagree": 0}, "mean_difference": 0.1, "mean_absolute_difference_as_percent_of_the_mean_size": 3.4, "mean_absolute_difference_in_changes_between_members_as_percent_of_their_mean_size": 3.6}, "CCSD(T) against ωB97M-V": {"on_each_member's_sign": {"agree": 3, "disagree": 0}, "on_each_pair's_order": {"agree": 3, "disagree": 0}, "mean_difference": 0.0867, "mean_absolute_difference_as_percent_of_the_mean_size": 3.0, "mean_absolute_difference_in_changes_between_members_as_percent_of_their_mean_size": 4.0}}}]}